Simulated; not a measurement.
{"formula": "GaTe", "space_group": "C2/m", "property": "relaxed structure and ground state", "method": {"name": "LDA", "program": "dft", "in_general": "The crystal is relaxed with density functional theory in a plane-wave PAW code, using LDA, the local density approximation, with spin. DFT starts from a learned potential's guess (PET-MAD or PET-OMat) where that lies near the starting structure, and from the starting structure too where the guess goes far. A few collinear magnetic orders are tried wherever a moment survives, and the relaxation keeps the starting symmetry unless such an order lowers it. All this is at 0 K, for perfectly ordered crystals, without zero-point energy, spin–orbit coupling, a Hubbard U or long-range dispersion forces.", "caveats": ["Spin–orbit coupling, which is left out, may narrow this gap. In our tests on 257 tellurides, pooled over methods from PBE and r²SCAN to hybrids and G₀W₀, it took 0.2 eV off the gap in the median, and up to 0.6.", "Its PAW files were made for PBE, and in tests two programs' LDA formation energies typically differed by 0.01 eV per atom, and by 0.02 in oxides."]}, "values": {"volume_Å3_per_atom": 28.44, "density_g_per_cm3": 5.76, "formation_energy_eV_per_atom": -0.305, "band_gap_eV": 0.72, "least_direct_gap_eV": 0.72, "magnetic_order": "none"}, "structure": {"cell": {"a": 16.884, "b": 4.052, "c": 10.23, "beta": 102.78}, "sites": [["Ga", "4i", 0.0633, 0, 0.0822], ["Ga", "4i", 0.2577, 0, 0.7012], ["Ga", "4i", 0.3636, 0, 0.5795], ["Te", "4i", 0.0382, 0, 0.3306], ["Te", "4i", 0.3445, 0, 0.3181], ["Te", "4i", 0.3413, 0, 0.9515]], "relaxed_in": "LDA", "starting_structure": "a measured one from the Crystallography Open Database", "before_relaxation": {"space_group": "C2/m", "cell": {"a": 17.404, "b": 4.077, "c": 10.458, "beta": 104.44}, "sites": [["Ga", "4i", 0.0632, 0, 0.0827], ["Ga", "4i", 0.2589, 0, 0.6994], ["Ga", "4i", 0.3626, 0, 0.5809], ["Te", "4i", 0.0403, 0, 0.3274], ["Te", "4i", 0.3417, 0, 0.3223], ["Te", "4i", 0.3434, 0, 0.9487]]}}, "measured": ["Measured at an unlisted temperature: a = 17.404 Å, b = 4.077 Å, c = 10.458 Å and β = 104.44° (Julien-Pouzol et al., Acta Crystallographica B 35, 2848, 1979; COD 2107252). The relaxed volume is 5.0% smaller. In the measured cell, the relaxed fractional coordinates put every atom within 0.08 Å of its measured place."], "notes_on_the_results": {"notes": ["Relaxed GaTe: space group C2/m, 12 atoms in the primitive cell, 28.44 Å³ per atom, 5.76 g/cm³", "Neighbours: Ga1 has 1 Ga at 2.41 Å and 3 Te (2 at 2.66 and 1 at 2.67 Å) [GaTe₃, with angles of 99 and 111°]. Ga2 has 1 Ga at 2.39 Å and 3 Te at 2.64 Å [GaTe₃, with angles of 100 and 106°]. Ga3 has 1 Ga at 2.39 Å and 3 Te (1 at 2.62 and 2 at 2.65 Å) [GaTe₃, with angles of 100 and 106°]. Te1 has 3 Ga (2 at 2.65 and 1 at 2.67 Å). Te2 has 3 Ga (1 at 2.62 and 2 at 2.64 Å). Te3 has 3 Ga (1 at 2.64 and 2 at 2.66 Å).", "The strongest bonds, judged by their lengths, form layers, and the shortest contact between those is Te–Te at 3.74 Å.", "DFT ends in this structure both from the starting structure and from a learned potential's guess.", "Formation energy: −0.305 eV per atom, from α-Ga (space group Cmce) and trigonal Te (space group P3_121).", "Magnetism: no moments survive from a start with parallel spins.", "Band gap (LDA): 0.72 eV, direct, at the zone-boundary point k = (1, 0, −0.5). Spin–orbit coupling, which is left out, may narrow this gap. In our tests on 257 tellurides, pooled over methods from PBE and r²SCAN to hybrids and G₀W₀, it took 0.2 eV off the gap in the median, and up to 0.6. Here k is in the reciprocal axes of the conventional cell."]}, "run_times": {"this_calculation": ["LDA single point, 2 runs (12 atoms, 36 k-points, spin-polarised): 49 to 55 s each on 4 vCPUs (Intel Xeon).", "LDA relaxation, 3 runs (12 atoms): from 55 s (36 k-points, 4 steps) to 2.4 min (36 k-points, 8 steps) on 4 vCPUs (Intel Xeon), summing to 4.5 min.", "LDA relaxation, 2 runs (12 atoms): 22 s (120 k-points, 2 steps) and 33 s (60 k-points, 6 steps) on 16 vCPUs (Intel Xeon).", "LDA single point with band energies (12 atoms, 81 k-points, bands at 131 k-points): 20 s on 16 vCPUs (Intel Xeon).", "LDA single point with band energies (12 atoms, 81 k-points, bands at 32 k-points): 45 s on 4 vCPUs (Intel Xeon).", "Together these used 48 vCPU-minutes."]}}